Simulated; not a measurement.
{"material": "amorphous In₅₀Sn₂₅Zn₁₉W₆ oxide", "family": "amorphous oxide semiconductors", "design": {"base": "In", "second": "W", "second_percent": 6, "third": "Zn", "third_percent": 19, "fourth": "Sn", "fourth_percent": 25}, "nominal_atomic_percent": {"In": 19.08, "O": 61.83, "Sn": 9.54, "W": 2.29, "Zn": 7.25}, "method": "One cell of this glass, which learned potentials quenched from the melt and DFT then relaxed. One cell's values scatter about the glass's. Springs kept the hot anions from pairing. So fast a quench leaves more disorder than a real glass has, and the composition may really crystallise or unmix. VASP then calculated the cells in r²SCAN+rVV10 at one k-point, without spin. A cell counts as relaxed if no force is over 0.15 eV/Å. A learned potential proposes how the ions follow a strain or a field, and directions in which it slides are pinned. That can leave one cell's modulus a fifth too high. The moduli are Voigt's averages, an upper bound. Neighbours are counted within 1.32 times the cation's usual distance to its three nearest anions, and their means are over the cations. The mean bond length averages each kind of bond's median. The formation energy is from the elements' crystals and molecules, whose runs had their own cutoff and k-meshes, with no correction. The electrons' responses are plain r²SCAN's. ε∞ is from our DFT code, by perturbation theory on a 3×3×3 mesh, with the cells as VASP had relaxed them. The ions' part of κ is VASP's, with Born charges from a finite field at one k-point. The spectrum is VASP's, of independent electrons on a 3×3×3 mesh, with the empty bands raised by HSE06's shift. Tauc's line is fitted where α is 30,000 to 200,000 per cm, and no gap is given where it ends well below the cells' lowest transitions. The index is at 633 nm, from our DFT code's ε∞, with that spectrum's dispersion.", "check_against_measurements": {"summary": "Against measurements on dense films and bulk glasses of oxides and oxynitrides, this method's mean error, and its root-mean-square error in a change, were: density 1% low and 5% (45 cases); Young's modulus 18% low and 21% (29 cases); index 1% high and 3% (34 cases); dielectric constant κ 3% low and 37% (76 cases); Tauc gap 13% low and 23% (31 cases, and 1 with no value). Over amorphous materials of all sorts, they were 1% high and 2% for 50 bond lengths, and 1% high and 13% for 53 coordination numbers. No formation energy or thermal conductivity was compared. Those cases had ε∞ from VASP's finite field at one k-point, so the index and κ with our DFT code's ε∞ haven't been compared with measurements.", "properties": {"density": {"bar": "met", "least_change_taken_as_resolved": "12%"}, "Young's modulus": {"bar": "missed, with an error in a change of 21% (23% among films), against a bar of 11% and 64% for predicting no change", "least_change_taken_as_resolved": "26%"}, "refractive index": {"bar": "missed, with an error in a change of 4.1% among films, against a bar of 3.5% and 19% for predicting no change", "least_change_taken_as_resolved": "7%"}, "dielectric constant κ": {"bar": "missed, with an error in a change of 37% (45% among films), against a bar of 15% and 90% for predicting no change", "least_change_taken_as_resolved": "57%"}, "mean bond length": {"bar": "missed, with an error in a change of 2.7% among films, against a bar of 2% and 22% for predicting no change", "least_change_taken_as_resolved": "4%"}, "mean coordination number": {"bar": "missed, with an error in a change of 13% (15% among films), against a bar of 10% and 69% for predicting no change", "least_change_taken_as_resolved": "17%"}}}, "atoms_in_the_cell": {"In": 20, "O": 64, "Sn": 10, "W": 2, "Zn": 8}, "density_g_per_cm3": 6.724, "youngs_modulus_gpa": 110.546, "mean_coordination": 5.55, "mean_bond_length_angstrom": 2.106, "formation_energy_ev_per_atom": -1.775, "static_dielectric_constant": 16.066, "refractive_index": 2.181, "tauc_gap_ev": 2.47, "bulk_modulus_gpa": 105.35, "shear_modulus_gpa": 41.712, "electronic_dielectric_constant": 4.47, "hse06_gap_between_levels_at_gamma_ev": 2.118, "failures": [], "structure_from_the_learned_potential": {"cubic_cell_side_angstrom": 11.048, "positions_angstrom": {"In": [[1.402, 1.449, 3.565], [4.349, 7.933, 7.312], [10.596, 0.492, 8.865], [4.561, 5.529, 10.954], [6.328, 3.126, 10.145], [2.693, 7.816, 1.642], [9.259, 6.641, 6.844], [1.442, 6.473, 6.195], [5.233, 8.792, 10.586], [4.254, 7.022, 4.293], [3.55, 2.972, 1.676], [1.412, 8.847, 8.367], [10.038, 9.721, 6.044], [9.402, 3.988, 8.972], [4.315, 10.655, 4.425], [6.212, 0.37, 1.364], [7.484, 9.808, 8.495], [5.897, 4.634, 7.053], [1.405, 6.028, 9.877], [4.667, 0.383, 8.188]], "O": [[1.005, 6.925, 4.088], [6.065, 8.039, 8.68], [4.562, 2.239, 9.355], [5.278, 3.637, 5.258], [2.548, 1.16, 8.358], [5.173, 3.827, 0.86], [4.078, 0.99, 0.849], [3.417, 9.611, 8.094], [1.051, 10.466, 10.181], [2.308, 6.865, 8.143], [3.58, 8.806, 3.218], [10.447, 1.014, 3.835], [3.363, 2.276, 3.642], [1.442, 2.08, 5.669], [8.167, 8.514, 6.796], [8.239, 6.08, 2.099], [8.718, 5.989, 8.704], [7.685, 5.334, 5.999], [9.094, 0.056, 7.391], [5.652, 5.023, 9.172], [9.14, 8.621, 1.834], [8.339, 10.038, 4.529], [2.786, 4.312, 10.188], [2.216, 10.764, 4.625], [6.212, 9.37, 1.351], [3.676, 3.735, 7.436], [9.297, 9.863, 9.696], [2.014, 1.9, 10.685], [0.696, 8.393, 1.598], [8.994, 7.123, 4.518], [7.863, 1.911, 5.051], [0.306, 7.836, 9.89], [3.34, 9.607, 0.187], [7.44, 3.719, 3.204], [3.101, 6.957, 10.87], [10.806, 9.328, 4.027], [1.518, 3.27, 2.074], [1.965, 4.553, 5.218], [10.204, 10.941, 1.066], [5.362, 9.113, 5.491], [9.804, 3.01, 1.625], [7.222, 3.138, 8.09], [10.158, 2.108, 10.041], [6.128, 6.944, 0.162], [10.981, 7.996, 6.798], [7.184, 1.488, 10.998], [1.685, 0.13, 1.856], [5.858, 10.541, 9.728], [3.308, 5.977, 2.666], [10.88, 4.721, 10.508], [6.54, 0.266, 7.251], [8.101, 4.307, 10.673], [2.856, 7.93, 5.695], [8.173, 0.929, 2.413], [5.578, 0.742, 3.311], [0.593, 10.528, 7.323], [10.88, 5.313, 6.976], [4.971, 6.319, 6.194], [9.772, 2.674, 7.305], [6.414, 7.123, 3.742], [1.205, 3.384, 8.139], [10.898, 5.749, 2.042], [10.165, 3.886, 4.458], [4.038, 1.054, 6.128]], "Sn": [[7.194, 8.527, 5.039], [7.961, 1.658, 6.957], [10.55, 9.194, 0.107], [7.75, 5.503, 4.019], [3.401, 3.002, 5.527], [0.166, 3.549, 6.155], [9.413, 4.884, 0.995], [9.472, 10.488, 2.888], [10.448, 7.466, 3.022], [9.07, 2.491, 3.51]], "W": [[2.803, 2.93, 8.881], [2.47, 0.173, 0.311]], "Zn": [[0.476, 2.967, 0.365], [9.01, 1.434, 0.485], [6.161, 2.351, 4.137], [7.176, 7.733, 1.694], [1.778, 8.908, 4.32], [7.049, 6.413, 9.477], [2.126, 0.363, 6.524], [1.501, 5.077, 3.176]]}}, "structure_relaxed_by_dft": {"cubic_cell_side_angstrom": 11.006, "positions_angstrom": {"In": [[1.385, 1.43, 3.546], [4.334, 7.907, 7.274], [10.577, 0.533, 8.793], [4.561, 5.495, 10.956], [6.33, 3.129, 10.098], [2.676, 7.788, 1.621], [9.22, 6.626, 6.829], [1.424, 6.446, 6.177], [5.167, 8.704, 10.545], [4.23, 6.944, 4.262], [3.544, 2.958, 1.687], [1.395, 8.818, 8.339], [9.996, 9.689, 6.011], [9.399, 3.989, 8.917], [4.294, 10.605, 4.373], [6.174, 0.35, 1.287], [7.448, 9.769, 8.499], [5.86, 4.609, 7.036], [1.427, 6.011, 9.84], [4.642, 0.377, 8.166]], "O": [[0.997, 6.887, 4.076], [6.036, 8.003, 8.647], [4.545, 2.24, 9.337], [5.248, 3.64, 5.224], [2.536, 1.13, 8.358], [5.185, 3.789, 0.882], [4.061, 0.998, 0.821], [3.391, 9.576, 8.067], [1.031, 10.447, 10.132], [2.306, 6.836, 8.11], [3.59, 8.742, 3.201], [10.381, 1.023, 3.852], [3.359, 2.253, 3.64], [1.425, 2.058, 5.647], [8.129, 8.492, 6.78], [8.278, 6.077, 2.126], [8.717, 5.992, 8.699], [7.662, 5.304, 6.011], [9.061, 0.052, 7.357], [5.625, 5.011, 9.144], [9.099, 8.599, 1.812], [8.271, 9.996, 4.498], [2.781, 4.319, 10.192], [2.202, 10.715, 4.589], [6.166, 9.311, 1.344], [3.662, 3.712, 7.42], [9.256, 9.845, 9.667], [2.001, 1.927, 10.643], [0.696, 8.385, 1.604], [8.983, 7.086, 4.529], [7.802, 1.917, 5.024], [0.315, 7.808, 9.88], [3.304, 9.564, 0.2], [7.378, 3.717, 3.173], [3.164, 6.984, 10.793], [10.75, 9.298, 4.01], [1.506, 3.24, 2.089], [1.946, 4.534, 5.197], [10.18, 10.929, 1.078], [5.328, 9.103, 5.494], [9.763, 3.015, 1.624], [7.215, 3.135, 8.056], [10.129, 2.121, 9.986], [6.139, 6.887, 0.179], [10.94, 7.965, 6.785], [7.176, 1.464, 10.896], [1.673, 0.132, 1.84], [5.792, 10.485, 9.729], [3.303, 5.917, 2.61], [10.86, 4.715, 10.452], [6.517, 0.269, 7.261], [8.084, 4.295, 10.623], [2.85, 7.883, 5.664], [8.117, 0.934, 2.384], [5.545, 0.727, 3.244], [0.59, 10.49, 7.274], [10.828, 5.275, 6.985], [4.984, 6.303, 6.158], [9.753, 2.637, 7.264], [6.396, 7.074, 3.737], [1.199, 3.352, 8.118], [10.901, 5.744, 1.994], [10.059, 3.917, 4.452], [4.036, 1.041, 6.105]], "Sn": [[7.14, 8.491, 5.038], [7.928, 1.649, 6.924], [10.508, 9.185, 0.113], [7.747, 5.467, 4.032], [3.383, 2.98, 5.523], [0.161, 3.535, 6.113], [9.396, 4.881, 0.973], [9.413, 10.458, 2.877], [10.399, 7.433, 3.003], [9.003, 2.488, 3.483]], "W": [[2.787, 2.91, 8.892], [2.458, 0.178, 0.287]], "Zn": [[0.472, 2.959, 0.372], [8.982, 1.438, 0.47], [6.096, 2.338, 4.085], [7.158, 7.699, 1.692], [1.768, 8.86, 4.292], [7.039, 6.39, 9.447], [2.139, 0.331, 6.499], [1.482, 5.041, 3.15]]}}, "run_times": ["r²SCAN response to a field in our DFT code, 3 runs (102 to 104 atoms): 30 to 35 s each on one H100."]}